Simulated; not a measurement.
{"formula": "Hf6IrTe2", "space_group": "P-62m", "property": "Mössbauer parameters", "of": {"nucleus": "193Ir"}, "method": {"name": "r²SCAN", "program": "dft", "known_error": "These runs use's own PAW data, which differ from the ground state's."}, "notes": ["Spin–orbit coupling is left out, which can move the gradients at and beside Hf, Ir and Te. In our tests it moved some heavy elements' by next to nothing, and Bi's in Bi₂Se₃ by over half."], "values": {"sites": {"Ir": {"isomer_shift_mm_per_s": 2.48, "quadrupole_splitting_mm_per_s": 4.5, "Vzz_1e21_V_per_m2": 29.2, "asymmetry": 0, "Vzz_axis": "along c"}}}, "structure": {"cell": {"a": 7.756, "c": 3.626}, "sites": [["Hf", "3f", 0.4033, 0, 0], ["Hf", "3g", 0.7514, 0, 0.5], ["Ir", "1a", 0, 0, 0], ["Te", "2d", "1/3", "2/3", 0.5]], "relaxed_in": "r²SCAN", "starting_structure": "a calculated one from the Alexandria database"}, "ground_state": {"method": "r²SCAN", "program": "dft", "energy_above_hull_meV_per_atom": 41, "magnetic_order": "none"}, "notes_on_the_results": {"notes": ["The parameters are for atoms at rest. Velocities are for the γ ray of 73 keV. The splitting has the sign of eQVzz, for the ground level's tabulated quadrupole moment Q of +751 mb (Stone, IAEA, INDC(NDS)-0833, 2021).", "By Löwdin's projections in the DFT code, Ir's d orbitals hold 7.89 electrons, and dxy + dx²−y² − (dxz + dyz)/2 − dz² is +0.03, with z along the axis of Vzz. These counts move charge from anions to cations, so they compare only between sites with like neighbours, and to about 0.03 electron. A positive imbalance makes Vzz more positive, but uneven p orbitals, which aren't counted, often outweigh it.", "The isomer shift is against Ir metal, from the density at the nucleus by a straight line that is fitted to the measured shifts of 7 sites. So few sites make the known error itself unsure, and five of them are complex ions, which we calculated in salts of our own choice."]}, "run_times": {"this_property": ["r²SCAN single point with electric field gradients (9 atoms, 2,783 k-points): 3.6 min on 4 vCPUs (Intel Xeon).", "r²SCAN single point with electric field gradients on a coarser k-mesh as a check (9 atoms, 1,152 k-points): 90 s on 4 vCPUs (Intel Xeon).", "r²SCAN single point (9 atoms, 686 k-points): 56 s on 4 vCPUs (Intel Xeon).", "Together these used 24 vCPU-minutes."]}}